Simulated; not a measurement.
{"formula": "C10H14", "space_group": "P2_1/c", "property": "electric field gradients and quadrupole couplings", "method": {"name": "r²SCAN+rVV10", "program": "dft", "known_error": "In our tests on 74 crystals, 83 quadrupole couplings of various elements lay typically 10% from the measured ones, and within 25% four times in five, though small ones can be far off."}, "notes": ["The gradients are for atoms at rest. Vzz is the tensor's principal value of largest size. A coupling is the size of eQVzz/h, for the isotope's tabulated quadrupole moment Q (Stone, IAEA, INDC(NDS)-0833, 2021). A site's number counts its element's sites in the structure's order.", "Our tests had no ²H. Where water or a CH₃, NH₃ or NH₄ group turns, a measured coupling is an average, and can be far smaller.", "The remaining notes are on the crystal's structure and ground state.", "In a crystal of molecules, the gap in r²SCAN+rVV10 was typically 35 to 45% narrower than by G₀W₀ in our tests."], "values": {"sites": {"C1": {"Vzz_1e21_V_per_m2": 1.7, "asymmetry": 0.46}, "C2": {"Vzz_1e21_V_per_m2": -3.37, "asymmetry": 0.39}, "C3": {"Vzz_1e21_V_per_m2": 1.35, "asymmetry": 0.73}, "C4": {"Vzz_1e21_V_per_m2": 0.97, "asymmetry": 0.47}, "C5": {"Vzz_1e21_V_per_m2": 0.87, "asymmetry": 0.42}, "H1": {"Vzz_1e21_V_per_m2": 2.73, "asymmetry": 0.03, "Vzz_axis": "towards a neighbouring C", "isotope": "2H", "quadrupole_coupling_size_MHz": 0.189, "highest_NQR_line_MHz": 0.143}, "H2": {"Vzz_1e21_V_per_m2": 2.73, "asymmetry": 0.03, "Vzz_axis": "towards a neighbouring C", "isotope": "2H", "quadrupole_coupling_size_MHz": 0.188, "highest_NQR_line_MHz": 0.143}, "H3": {"Vzz_1e21_V_per_m2": 2.81, "asymmetry": 0.03, "Vzz_axis": "towards a neighbouring C", "isotope": "2H", "quadrupole_coupling_size_MHz": 0.194, "highest_NQR_line_MHz": 0.147}, "H4": {"Vzz_1e21_V_per_m2": 2.78, "asymmetry": 0.08, "Vzz_axis": "towards a neighbouring C", "isotope": "2H", "quadrupole_coupling_size_MHz": 0.192, "highest_NQR_line_MHz": 0.148}, "H5": {"Vzz_1e21_V_per_m2": 2.81, "asymmetry": 0.03, "Vzz_axis": "towards a neighbouring C", "isotope": "2H", "quadrupole_coupling_size_MHz": 0.195, "highest_NQR_line_MHz": 0.148}, "H6": {"Vzz_1e21_V_per_m2": 2.87, "asymmetry": 0.03, "Vzz_axis": "towards a neighbouring C", "isotope": "2H", "quadrupole_coupling_size_MHz": 0.198, "highest_NQR_line_MHz": 0.15}, "H7": {"Vzz_1e21_V_per_m2": 2.71, "asymmetry": 0.03, "Vzz_axis": "towards a neighbouring C", "isotope": "2H", "quadrupole_coupling_size_MHz": 0.187, "highest_NQR_line_MHz": 0.142}}}, "structure": {"cell": {"a": 4.643, "b": 15.292, "c": 7.107, "beta": 125.48}, "sites": [["C", "4e", 0.0283, 0.1316, 0.1821], ["C", "4e", 0.0411, 0.5855, 0.1938], ["C", "4e", 0.1056, 0.5379, 0.068], ["C", "4e", 0.118, 0.6087, 0.5641], ["C", "4e", 0.2699, 0.2098, 0.2784], ["H", "4e", 0.0985, 0.0904, 0.9232], ["H", "4e", 0.1306, 0.2317, 0.676], ["H", "4e", 0.2479, 0.6657, 0.6756], ["H", "4e", 0.3294, 0.5542, 0.0627], ["H", "4e", 0.3065, 0.555, 0.6293], ["H", "4e", 0.373, 0.2228, 0.4576], ["H", "4e", 0.4927, 0.1988, 0.2673]], "relaxed_in": "r²SCAN+rVV10", "starting_structure": "a measured one from the Crystallography Open Database"}, "ground_state": {"method": "r²SCAN+rVV10", "program": "dft", "energy_above_hull_meV_per_atom": 209, "magnetic_order": "none"}, "notes_on_the_results": {"notes": ["The remaining notes are on the crystal's structure and ground state.", "Its volume ends 9% smaller and its cell's b ends 6% shorter than in the measured structure from which it began. The calculation leaves out thermal and zero-point expansion."]}, "run_times": {"this_property": ["r²SCAN+rVV10 single point with electric field gradients (48 atoms, 96 k-points): 12 s on 16 vCPUs (Intel Xeon)."]}}